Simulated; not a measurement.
{"material": "amorphous SiO₂/largely crystalline HfO₂ with an oxide layer of 75% Be and 25% In", "family": "dipole layers between amorphous silica and largely crystalline hafnia", "design": {"dopant": "In", "codopant": "Be", "share": 75}, "added_cations_1e14_per_cm2": {"Be": 5.44, "In": 1.81}, "method": "Learned potentials made this structure. NEP89 quenched the two films, and PET-MAD relaxed them, and then, with every mass set to 25 u, melted the middle of the stack at 5000 K, held it at 3200 K for 4.5 ps, cooled it to 1400 K in 9 ps and then to 100 K, and relaxed it. r²SCAN at 500 eV (PAW, Γ point, dipole correction) then relaxed it for up to 12 steps, towards 0.12 eV/Å. Atoms tagged 0 stayed where the potentials put them, and those tagged 2 moved as one body. The undoped stacks' and crystalline oxides' values were calculated beforehand in the DFT code, with the same PAW files. A threshold shift is the vacuum step of a blank, which is the same stack with a layer of HfO₂, less this stack's.", "check_against_measurements": "This method missed its check: for six elements, differences between mean shifts were 0.32 V off, where 0.25 was allowed and predicting no change gives 0.44. That supports a large change's direction, and not its size. The other quantities are unchecked. No measured shift was compared for Be. No measured shift was compared for In.", "limits": "There is no silicon channel, gate metal or fixed charge, and the layer was put at the interface by hand. The potentials have no explicit long-range electrostatics. PET-MAD's energies favour large dipoles more than r²SCAN's do, so it probably exaggerates differences between layers. The slab's free faces can set its gap. The melt's height is fixed by an assumed volume for each oxide, which the added thickness mostly repeats.", "note": "This is one small glass. Its step scatters from glass to glass by 0.6 to 1.2 V, depending on the layer, so only the mean of many is a prediction. A state's shares are as the DFT code divides it among the atoms, and another division would give other shares.", "zero_of_the_shifts": "The blank only adds HfO₂ to HfO₂, which should shift nothing, yet its vacuum step lies 0.26 ± 0.05 V from that of the stack with no layer, for an unknown cause. So the zero of these shifts is unsure by about that much, and those from the blank were mostly more negative than the measured ones.", "threshold_shift_of_all_cells_V": {"mean": 0.143, "standard_error": 0.076, "cells": 128, "mean_from_the_stack_with_no_layer": 0.407}, "r2SCAN": {"vacuum_step_hafnia_less_silica_eV": -0.206, "slab_gap_eV": 3.719, "highest_filled_state_shares": {"O": 0.95, "Si": 0.0, "Hf": 0.05, "Be": 0.0, "In": 0.0}, "lowest_empty_state_shares": {"O": 0.59, "Si": 0.35, "Hf": 0.02, "Be": 0.0, "In": 0.03}, "threshold_shift_V": -1.655, "largest_force_left_eV_per_angstrom": 0.106, "dopants": {"Be": {"effective_coordination_number": 3.24, "oxygen_bond_angstrom": 1.59, "share_of_its_oxygens_on_Si": 0.29, "share_of_its_oxygens_on_Hf": 0.82}, "In": {"effective_coordination_number": 4.54, "oxygen_bond_angstrom": 2.109, "share_of_its_oxygens_on_Si": 0.25, "share_of_its_oxygens_on_Hf": 0.75}}, "Si_O_Si_bridges": 41, "oxygens_on_one_Si": 13, "O_O_bonds": 0}, "structure_from_the_learned_potentials": {"cell_angstrom": [10.5, 10.5, 28.0], "elements": "O O O O Si O Si O O O O O Si O O Si Si Si O Si Si O O O Si O Si O O Si O O O Si O O O O O Si Si O O Si O O O O O Si Si O O O O O O Si Si O Si O O O Si Si O O Si O O Si O Hf Hf O O O O O O O O O O O O Hf O O Hf Hf O O O Hf Hf O O Hf O Hf Hf O Hf Hf Hf Hf O O Hf O Hf O O O O O O O O O O Hf O O O O Hf Hf Hf Hf O O O O Hf O Hf O O Hf O O Be Be O O O Be O Be O O O O In In Be Be O", "tags": "01001111001000010100011011110001001000001110110010001011111100011010110121211222221112211222122211121112112111222212111121112122211212222221211111111111111111111", "positions_angstrom": [[7.958, 3.794, 7.686], [6.14, 8.442, 10.032], [5.118, 6.359, 5.386], [9.864, 5.05, 6.135], [2.847, 9.753, 9.593], [0.822, 2.94, 9.82], [3.227, 4.062, 11.113], [1.166, 8.14, 15.234], [9.252, 0.925, 7.837], [0.346, 1.408, 5.704], [2.834, 2.535, 11.526], [6.62, 9.999, 7.7], [1.799, 3.466, 8.648], [5.679, 4.941, 7.474], [5.818, 0.955, 5.527], [1.251, 8.37, 11.521], [1.825, 1.175, 6.382], [5.874, 8.421, 11.65], [1.164, 7.209, 6.593], [4.845, 2.131, 6.077], [5.746, 4.946, 5.842], [6.401, 3.466, 9.728], [6.877, 4.415, 14.637], [1.703, 10.051, 6.387], [1.518, 1.879, 10.856], [4.002, 6.041, 17.056], [8.329, 7.185, 12.291], [7.297, 3.564, 12.112], [5.318, 7.782, 7.715], [0.31, 5.913, 7.167], [3.46, 8.271, 6.041], [2.352, 5.117, 11.874], [8.858, 8.914, 8.866], [5.643, 9.071, 8.649], [2.701, 8.877, 10.952], [2.117, 8.838, 8.466], [7.311, 4.863, 5.377], [4.976, 3.59, 5.325], [1.847, 2.175, 7.67], [2.095, 8.552, 6.867], [9.57, 7.501, 9.505], [5.313, 9.893, 12.015], [8.874, 0.522, 10.516], [9.296, 1.217, 6.208], [8.675, 6.873, 10.705], [3.145, 3.991, 9.445], [4.357, 10.012, 8.967], [9.771, 6.56, 8.192], [5.055, 7.247, 12.35], [6.4, 3.652, 8.158], [5.002, 7.804, 6.115], [8.697, 2.614, 5.632], [0.484, 7.75, 10.232], [8.28, 0.032, 5.658], [0.279, 9.473, 12.174], [7.599, 1.01, 12.818], [4.791, 4.356, 11.583], [8.916, 10.486, 9.078], [7.831, 4.48, 13.313], [1.592, 7.359, 12.756], [6.719, 10.214, 6.062], [3.318, 1.574, 5.804], [5.481, 2.404, 7.588], [0.44, 1.69, 11.985], [6.016, 0.703, 12.628], [8.514, 4.124, 6.189], [2.012, 0.599, 9.939], [6.064, 8.851, 5.438], [5.988, 3.306, 11.26], [9.44, 7.359, 13.4], [1.253, 4.799, 7.899], [2.315, 7.934, 14.151], [6.354, 2.405, 20.851], [9.251, 9.568, 18.462], [7.819, 2.403, 22.243], [9.796, 9.96, 16.577], [5.527, 2.641, 16.805], [1.101, 5.906, 20.854], [1.102, 9.41, 20.85], [1.104, 2.409, 20.86], [9.077, 9.419, 20.653], [3.865, 7.659, 22.61], [0.066, 0.773, 18.987], [9.362, 4.127, 16.353], [7.301, 8.979, 18.027], [6.671, 4.151, 22.673], [3.828, 9.42, 20.654], [10.499, 3.37, 14.904], [4.242, 4.396, 14.813], [3.864, 4.157, 22.62], [5.241, 7.654, 21.144], [7.824, 5.902, 22.242], [7.171, 5.557, 17.627], [1.426, 7.658, 22.663], [9.08, 2.406, 20.661], [5.235, 0.656, 21.143], [7.374, 3.355, 16.422], [5.864, 7.378, 15.183], [1.423, 4.739, 14.458], [10.485, 0.659, 21.145], [7.705, 3.298, 18.465], [9.729, 8.32, 15.173], [3.602, 9.598, 18.536], [6.677, 7.654, 22.669], [3.01, 6.37, 18.681], [2.764, 4.687, 16.071], [7.824, 9.407, 22.24], [4.473, 2.448, 18.402], [2.831, 1.034, 18.296], [5.295, 0.505, 19.002], [2.574, 5.906, 22.24], [6.351, 9.405, 20.854], [2.572, 2.407, 22.248], [9.111, 4.158, 22.617], [7.344, 5.973, 12.809], [1.42, 0.656, 22.672], [5.427, 1.856, 11.685], [8.635, 9.975, 14.412], [10.025, 7.65, 18.944], [2.273, 8.163, 18.58], [9.111, 0.655, 22.618], [9.191, 7.002, 16.441], [8.008, 1.604, 15.664], [9.91, 5.836, 17.893], [6.668, 0.656, 22.669], [1.359, 2.895, 16.385], [3.862, 0.659, 22.616], [1.423, 4.16, 22.675], [10.489, 7.659, 21.141], [1.211, 2.424, 18.323], [5.206, 5.928, 13.981], [10.488, 4.155, 21.149], [7.933, 0.677, 18.884], [9.078, 5.908, 20.657], [9.116, 7.66, 22.61], [3.831, 5.904, 20.657], [2.573, 9.41, 22.238], [3.829, 2.411, 20.662], [5.236, 4.152, 21.148], [0.083, 4.02, 19.002], [6.352, 5.902, 20.858], [9.586, 0.473, 12.634], [4.807, 7.66, 19.057], [1.346, 5.818, 17.401], [9.332, 0.568, 15.508], [2.025, 5.622, 13.255], [4.65, 9.24, 16.927], [5.341, 4.156, 19.126], [3.193, 9.236, 13.96], [7.463, 0.66, 14.491], [10.229, 1.393, 14.438], [6.698, 10.317, 18.618], [5.837, 0.499, 14.277], [9.36, 4.191, 13.477], [7.393, 8.499, 12.251], [3.174, 6.549, 14.364], [4.926, 9.278, 14.947], [6.058, 7.31, 17.366], [8.206, 2.126, 19.304], [6.767, 4.542, 18.68], [2.908, 3.736, 18.138]]}, "structure_after_r2SCAN": {"cell_angstrom": [10.5, 10.5, 28.0], "elements": "O O O O Si O Si O O O O O Si O O Si Si Si O Si Si O O O Si O Si O O Si O O O Si O O O O O Si Si O O Si O O O O O Si Si O O O O O O Si Si O Si O O O Si Si O O Si O O Si O Hf Hf O O O O O O O O O O O O Hf O O Hf Hf O O O Hf Hf O O Hf O Hf Hf O Hf Hf Hf Hf O O Hf O Hf O O O O O O O O O O Hf O O O O Hf Hf Hf Hf O O O O Hf O Hf O O Hf O O Be Be O O O Be O Be O O O O In In Be Be O", "tags": "01001111001000010100011011110001001000001110110010001011111100011010110121211222221112211222122211121112112111222212111121112122211212222221211111111111111111111", "positions_angstrom": [[7.958, 3.794, 7.686], [6.194, 8.445, 10.003], [5.118, 6.359, 5.386], [9.864, 5.05, 6.135], [2.852, 9.751, 9.593], [0.842, 2.944, 9.83], [3.279, 4.05, 11.063], [1.28, 8.075, 15.175], [9.252, 0.925, 7.837], [0.346, 1.408, 5.704], [2.89, 2.524, 11.481], [6.62, 9.999, 7.7], [1.799, 3.466, 8.648], [5.679, 4.941, 7.474], [5.818, 0.955, 5.527], [1.292, 8.348, 11.51], [1.825, 1.175, 6.382], [5.952, 8.416, 11.62], [1.164, 7.209, 6.593], [4.845, 2.131, 6.077], [5.746, 4.946, 5.842], [6.412, 3.416, 9.715], [7.01, 4.352, 14.601], [1.703, 10.051, 6.387], [1.545, 1.877, 10.859], [4.209, 5.89, 16.923], [8.388, 7.15, 12.257], [7.362, 3.56, 12.058], [5.318, 7.782, 7.715], [0.31, 5.913, 7.167], [3.46, 8.271, 6.041], [2.386, 5.113, 11.785], [8.858, 8.914, 8.866], [5.643, 9.071, 8.649], [2.736, 8.855, 10.931], [2.117, 8.838, 8.466], [7.311, 4.863, 5.377], [4.976, 3.59, 5.325], [1.847, 2.175, 7.67], [2.095, 8.552, 6.867], [9.577, 7.498, 9.501], [5.405, 9.892, 11.979], [8.946, 0.517, 10.522], [9.296, 1.217, 6.208], [8.684, 6.829, 10.666], [3.176, 3.968, 9.397], [4.357, 10.012, 8.967], [9.771, 6.56, 8.192], [5.137, 7.229, 12.288], [6.4, 3.652, 8.158], [5.002, 7.804, 6.115], [8.697, 2.614, 5.632], [0.489, 7.758, 10.226], [8.28, 0.032, 5.658], [0.359, 9.468, 12.177], [7.665, 1.021, 12.816], [4.837, 4.355, 11.54], [8.961, 10.482, 9.087], [7.939, 4.433, 13.271], [1.672, 7.326, 12.714], [6.719, 10.214, 6.062], [3.318, 1.574, 5.804], [5.481, 2.404, 7.588], [0.489, 1.705, 12.007], [6.083, 0.694, 12.64], [8.514, 4.124, 6.189], [2.003, 0.588, 9.93], [6.064, 8.851, 5.438], [6.028, 3.289, 11.258], [9.538, 7.317, 13.32], [1.253, 4.799, 7.899], [2.43, 7.897, 14.092], [6.596, 2.287, 20.738], [9.454, 9.461, 18.373], [8.061, 2.284, 22.131], [9.956, 9.88, 16.481], [5.673, 2.603, 16.697], [1.343, 5.787, 20.741], [1.343, 9.291, 20.738], [1.346, 2.29, 20.748], [9.319, 9.3, 20.54], [4.107, 7.541, 22.497], [0.285, 0.652, 18.87], [9.546, 4.023, 16.265], [7.509, 8.885, 17.903], [6.913, 4.032, 22.56], [4.07, 9.301, 20.542], [10.657, 3.299, 14.811], [4.339, 4.31, 14.623], [4.105, 4.039, 22.508], [5.483, 7.535, 21.031], [8.065, 5.784, 22.13], [7.353, 5.428, 17.513], [1.668, 7.54, 22.55], [9.321, 2.288, 20.549], [5.477, 0.537, 21.03], [7.535, 3.302, 16.367], [6.028, 7.29, 15.085], [1.554, 4.688, 14.378], [10.727, 0.54, 21.033], [7.907, 3.204, 18.402], [9.846, 8.252, 15.112], [3.795, 9.488, 18.445], [6.918, 7.535, 22.556], [3.264, 6.228, 18.576], [2.928, 4.555, 15.98], [8.066, 9.289, 22.127], [4.671, 2.341, 18.311], [3.038, 0.928, 18.2], [5.517, 0.394, 18.878], [2.815, 5.787, 22.127], [6.592, 9.286, 20.741], [2.814, 2.288, 22.135], [9.353, 4.039, 22.504], [7.425, 5.93, 12.785], [1.661, 0.537, 22.559], [5.467, 1.857, 11.728], [8.698, 9.91, 14.366], [10.253, 7.544, 18.831], [2.515, 8.018, 18.503], [9.352, 0.536, 22.505], [9.364, 6.9, 16.356], [8.114, 1.508, 15.65], [10.134, 5.737, 17.807], [6.91, 0.537, 22.556], [1.55, 2.791, 16.26], [4.103, 0.54, 22.504], [1.665, 4.041, 22.562], [10.73, 7.54, 21.028], [1.411, 2.305, 18.203], [5.316, 5.863, 13.886], [10.729, 4.036, 21.036], [8.147, 0.572, 18.808], [9.32, 5.79, 20.544], [9.357, 7.541, 22.497], [4.073, 5.785, 20.544], [2.814, 9.292, 22.125], [4.07, 2.292, 20.549], [5.477, 4.033, 21.035], [0.3, 3.906, 18.884], [6.594, 5.783, 20.745], [9.645, 0.448, 12.64], [5.046, 7.518, 18.939], [1.557, 5.709, 17.294], [9.421, 0.49, 15.465], [2.125, 5.584, 13.197], [4.833, 9.114, 16.84], [5.543, 4.059, 19.022], [3.292, 9.211, 13.9], [7.539, 0.597, 14.484], [10.326, 1.315, 14.417], [6.916, 10.226, 18.494], [5.92, 0.434, 14.272], [9.466, 4.119, 13.406], [7.471, 8.477, 12.219], [3.304, 6.52, 14.269], [5.045, 9.16, 14.86], [6.285, 7.214, 17.251], [8.425, 2.02, 19.219], [6.973, 4.45, 18.604], [3.096, 3.622, 18.054]]}, "run_times": ["melt and quench of 2 cells with the learned potential PET-MAD, 64 runs (161 atoms): 4,097 to 6,039 s each on 4 vCPUs (AMD EPYC).", "r²SCAN relaxation, 128 runs (161 atoms): 120 to 942 s each on 16 vCPUs (AMD EPYC, Intel Xeon).", "HSE06 single point, 4 runs (161 atoms): 430 to 622 s each on 16 vCPUs (AMD EPYC)."]}